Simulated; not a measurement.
{"formula": "CoPt2Zn", "space_group": "I4/mmm", "property": "relaxed structure and formation energy", "method": {"name": "r²SCAN", "program": "our DFT code", "known_error": "On magnetic metals in our tests, it missed measured formation enthalpies by 0.08 eV per atom and volumes by 2% on average. Its competing phases and elements may have used any of our builds. Put on one zero, their energies agreed within 0.13 meV per atom in nine of ten, but about one magnetic run in fifty ended in another state."}, "notes": ["A learned potential took the relaxation's first steps, and DFT finished it. No distortion of lower symmetry was looked for, except any that an order of spins or orbitals brings, so the crystal may be unstable against one.", "The values with spin–orbit coupling rest on a further run, with no atom moved and the spins started along c. All the others leave it out. In our tests on six compounds, our DFT code and VASP differed by 0.01 eV per atom on average in the coupling's effect on the formation energy.", "The hull is built from a list of measured and predicted phases of these elements, in the same method. Most of those were relaxed by a learned potential and then loosely by DFT, which in a few left the potential's cell as it was.", "In our tests the cohesive energies of 22 transition metals missed by 0.4 eV per atom on average, and a compound carries its elements' errors in proportion.", "The states at the Fermi level are averaged over about 0.1 eV.", "The formation energy is relative to ferromagnetic fcc Co (lower in r²SCAN than its usual form), fcc Pt and hcp Zn.", "Our list of phases has no other structure of this formula, so none was compared.", "r²SCAN puts the magnetic metals Cr, Fe and Co too low in energy beside many of their compounds, so one that has been made can seem unstable, most of all where that element is among its competing phases. In our tests, the formation energies of CoSb, Co₂P, Zr₂Co, HfCo₂, FeGe, FeSi and Cr₃Si lay about 0.1 to 0.2 eV per atom above measured ones, but those of Pt's alloys with Cr or Fe (CrPt₃, FePt, FePt₃ and Fe₃Pt) lay about as far below.", "r²SCAN can give a metal moments that are too large, or that the real one lacks, and can choose the wrong order."], "values": {"formation_energy_eV_per_atom": -0.358, "energy_above_hull_meV_per_atom": 27, "cohesive_energy_eV_per_atom": 4.75, "band_gap_eV": 0.0, "states_at_fermi_level_per_eV_per_atom": 0.39, "unenhanced_sommerfeld_coefficient_mJ_per_K2_per_mol_of_atoms": 0.92, "density_g_per_cm3": 15.42, "volume_Å3_per_atom": 13.85, "magnetic_order": "ferromagnetic", "kind_of_order_is_decided_in_this_method": true, "net_moment_μB_per_formula_unit": 2.35, "formation_energy_with_spin_orbit_eV_per_atom": -0.333, "band_gap_with_spin_orbit_eV": 0.0, "states_at_fermi_level_with_spin_orbit_per_eV_per_atom": 0.4, "dimensions_of_bonding": 3, "is_polar": false, "nearest_neighbours_Å": {"Co–Pt": 2.66, "Pt–Zn": 2.66}, "neighbours": {"Co": "8 Pt at 2.66 Å and 4 Zn at 2.79 Å [cuboctahedron]", "Pt": "4 Co at 2.66 Å, 4 Zn at 2.66 Å and 4 Pt at 2.79 Å [cuboctahedron]", "Zn": "8 Pt at 2.66 Å and 4 Co at 2.79 Å [cuboctahedron]"}, "shortest_distances_of_other_pairs_Å": {"Co–Co": 3.94, "Zn–Zn": 3.94}, "lowest_mixture_of_other_formulas": [{"formula": "PtZn", "space_group": "P4/mmm", "share_of_atoms": 0.5, "formation_energy_eV_per_atom": -0.632, "structure_is_from": "the Materials Project"}, {"formula": "CoPt2", "space_group": "I4/mmm", "share_of_atoms": 0.3, "formation_energy_eV_per_atom": -0.152, "structure_is_from": "Alexandria"}, {"formula": "Co3Pt", "space_group": "P6_3/mmc", "share_of_atoms": 0.2, "formation_energy_eV_per_atom": -0.117, "structure_is_from": "the Materials Project"}], "energy_above_that_mixture_meV_per_atom": 27}, "structure": {"cell": {"a": 3.941, "c": 7.132}, "sites": [["Co", "2a", 0, 0, 0], ["Pt", "4d", 0, 0.5, 0.25], ["Zn", "2b", 0, 0, 0.5]], "relaxed_in": "r²SCAN", "before_relaxation": {"source": "a calculated one from the Alexandria database", "space_group": "I4/mmm", "cell": {"a": 3.936, "c": 7.275}, "sites": [["Co", "2a", 0, 0, 0], ["Pt", "4d", 0, 0.5, 0.25], ["Zn", "2b", 0, 0, 0.5]]}}, "run_times": {"relaxation_and_ground_state": ["The learned potential PET-OMat, first guess at the structure, which DFT may not use (4 atoms): 7 s on 4 vCPUs (Intel Xeon).", "Our DFT code, r²SCAN single point, 10 runs: from 3 s (4 atoms, 800 k-points, light settings) to 20 s (16 atoms, 200 k-points, spin-polarised, light settings) on 4 vCPUs (AMD EPYC), summing to 81 s.", "Our DFT code, r²SCAN single point, 4 runs (spin-polarised): from 10 s (8 atoms, 500 k-points, light settings) to 24 s (8 atoms, 1,944 k-points) on 16 vCPUs (Intel Xeon), summing to 66 s.", "Our DFT code, r²SCAN relaxation (4 atoms, 800 k-points, spin-polarised, 5 steps): 11 s on 4 vCPUs (AMD EPYC).", "Our DFT code, r²SCAN relaxation, 2 runs (spin-polarised, 5 steps): 13 s (8 atoms, 384 k-points) and 15 s (4 atoms, 3,888 k-points) on 16 vCPUs (Intel Xeon).", "Our DFT code, r²SCAN single point with band energies (4 atoms, 3,888 k-points, bands at 336 k-points, spin-polarised): 17 s on 16 vCPUs (Intel Xeon).", "Our DFT code, r²SCAN single point with density of states (4 atoms, 15×15×15 k-mesh, spin-polarised): 7 s on 16 vCPUs (AMD EPYC).", "Our DFT code, r²SCAN+SOC single point with density of states (4 atoms, 15×15×15 k-mesh): 24 s on 16 vCPUs (Intel Xeon).", "Together these used 44 vCPU-minutes."]}}